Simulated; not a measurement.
{"formula": "MnO(OH)", "space_group": "P2_1/c", "property": "phonon spectrum", "method": {"name": "harmonic phonons by finite displacements in r²SCAN+U", "program": "The DFT code for the forces and phonopy 4.13 for the dynamical matrices, with our own scripts for the force constants, their interpolation and the sums", "known_error": "In our tests of r²SCAN on magnetic insulators, mostly with a U, the highest optical frequency at Γ, without any longitudinal shift, was typically 1% from the measured one and at worst 35% (17 crystals), and the entropy, which lacks the spins' part, up to 22% too low (4). Those tests had phonopy's usual interpolation, and not this one, which hasn't been tested against measurement. It's least sure for the softest sound waves, which it can make too stiff or too soft, and so for the displacements, above all in layers, chains or molecules."}, "notes": ["The force constants are from frozen waves at 8 distinct wavevectors, on a superlattice that is at least 10 Å across.", "Its magnetic state has less symmetry than its space group, as has any distortion that comes with it, which can split modes, and where it makes two kinds of one named point, the softer is listed.", "The LO–TO splitting is from Born charges and ε∞ found by perturbation theory with PBEsol+U, on the crystal as relaxed in PBEsol+U, with a U of 3.9 eV on Mn, so the longitudinal modes and the highest frequency are less sure than the rest.", "The optical frequencies at Γ are without the shift of the longitudinal modes.", "The sums over the modes are given whether or not the crystal survives to each temperature, and leave out anharmonicity, thermal expansion and the spins' part.", "An instability between the calculated wavevectors could be missed, as could a weak one to a uniform strain.", "The Debye temperature is that of a Debye spectrum with the same mean frequency, and can lie far from the usual one, which rests on the sound waves.", "Wavevectors q are in the reciprocal axes of the conventional cell.", "The remaining notes are on the crystal's structure and ground state.", "In our tests on oxides, the gap in r²SCAN with a U missed measured ones by 0.5 eV on average, and was about as often too wide as too narrow.", "r²SCAN+U can choose the wrong magnetic order, or give one to a crystal that really has none."], "caution": "The crystal's structure or ground state is in some doubt; see the notes after the results.", "values": {"has_imaginary_modes": false, "highest_frequency_cm-1": 3017, "optical_frequencies_at_gamma_cm-1": [134, 151, 153, 164, 185, 218, 218, 272, 282, 282, 301, 331, 337, 342, 351, 357, 375, 384, 384, 433, 443, 474, 476, 491, 492, 527, 550, 558, 579, 582, 583, 597, 607, 1107, 1120, 1137, 1139, 1145, 1170, 1175, 1180, 2740, 2742, 2753, 2758], "highest_longitudinal_frequency_at_gamma_cm-1": 3017, "frequencies_at_zone_boundary_cm-1": {"q = (0, 1/2, 0)": [96, 96, 120, 120, 155, 155, 176, 176, 225, 225, 273, 273, 313, 313, 330, 330, 353, 353, 367, 367, 385, 385, 446, 446, 465, 465, 498, 498, 540, 540, 560, 560, 595, 595, 616, 616, 1113, 1113, 1139, 1139, 1166, 1166, 1178, 1178, 2743, 2743, 2761, 2761], "q = (1/2, 0, 0)": [112, 119, 131, 151, 163, 180, 183, 197, 228, 246, 267, 273, 274, 275, 290, 299, 337, 349, 354, 383, 412, 413, 457, 460, 497, 499, 503, 517, 538, 546, 546, 553, 575, 599, 609, 661, 1130, 1137, 1140, 1143, 1150, 1157, 1158, 1165, 2758, 2760, 2775, 2785], "q = (1/2, 0, 1/2)": [113, 114, 138, 138, 156, 157, 192, 192, 244, 246, 252, 254, 272, 275, 353, 354, 360, 364, 371, 372, 382, 385, 430, 433, 465, 467, 502, 503, 527, 529, 563, 565, 608, 616, 643, 645, 1111, 1112, 1139, 1140, 1153, 1158, 1172, 1177, 2743, 2743, 2865, 2866], "q = (0, 0, 1/2)": [115, 115, 142, 143, 166, 168, 193, 193, 235, 237, 268, 273, 278, 280, 283, 288, 343, 346, 361, 363, 414, 415, 456, 457, 497, 499, 508, 509, 524, 525, 552, 552, 594, 596, 646, 652, 1133, 1135, 1141, 1142, 1151, 1151, 1161, 1164, 2757, 2767, 2771, 2782], "q = (1/2, 1/2, 1/2)": [116, 116, 140, 140, 170, 170, 203, 203, 243, 243, 255, 255, 264, 264, 354, 354, 358, 358, 372, 372, 381, 381, 430, 430, 470, 470, 503, 503, 531, 531, 576, 576, 615, 615, 621, 621, 1112, 1112, 1135, 1135, 1154, 1154, 1176, 1176, 2744, 2744, 2861, 2861], "q = (1/2, 1/2, 0)": [145, 145, 155, 155, 174, 174, 188, 188, 241, 241, 271, 271, 284, 284, 289, 289, 347, 347, 351, 351, 415, 415, 466, 466, 489, 489, 512, 512, 542, 542, 561, 561, 579, 579, 623, 623, 1133, 1133, 1143, 1143, 1152, 1152, 1160, 1160, 2760, 2760, 2776, 2776], "q = (0, 1/2, 1/2)": [147, 147, 156, 156, 172, 172, 184, 184, 242, 242, 271, 271, 283, 283, 290, 290, 342, 342, 347, 347, 419, 419, 460, 460, 498, 498, 508, 508, 533, 533, 546, 546, 597, 597, 632, 632, 1136, 1136, 1141, 1141, 1148, 1148, 1160, 1160, 2762, 2762, 2775, 2775]}, "dispersion_cm-1": {"(ζ, 0, 0)": {"ζ = 0": [0, 0, 0, 134, 151, 153, 164, 187, 218, 218, 272, 282, 282, 301, 337, 342, 343, 351, 357, 376, 384, 384, 443, 459, 474, 491, 492, 518, 527, 550, 558, 579, 583, 597, 607, 656, 1107, 1129, 1138, 1139, 1145, 1170, 1175, 1180, 2740, 2746, 2753, 2827], "ζ = 1/4*": [63, 78, 135, 145, 155, 171, 179, 185, 201, 214, 272, 272, 285, 290, 323, 327, 342, 343, 357, 383, 397, 400, 456, 461, 489, 490, 497, 508, 533, 538, 558, 574, 579, 598, 610, 657, 1115, 1135, 1139, 1141, 1145, 1166, 1167, 1174, 2747, 2752, 2762, 2810], "ζ = 1/2": [112, 119, 131, 151, 163, 180, 183, 197, 228, 246, 267, 273, 274, 275, 290, 299, 337, 349, 354, 383, 412, 413, 457, 460, 497, 499, 503, 517, 538, 546, 546, 553, 575, 599, 609, 661, 1130, 1137, 1140, 1143, 1150, 1157, 1158, 1165, 2758, 2760, 2775, 2785]}, "(0, ζ, 0)": {"ζ = 0": [0, 0, 0, 134, 151, 153, 177, 185, 218, 218, 272, 282, 282, 331, 337, 342, 351, 357, 375, 380, 384, 390, 433, 443, 474, 476, 491, 492, 527, 550, 558, 579, 582, 592, 607, 619, 1107, 1120, 1137, 1139, 1145, 1175, 1178, 1189, 2742, 2744, 2758, 2773], "ζ = 1/4*": [53, 65, 93, 125, 153, 160, 170, 186, 221, 222, 276, 277, 288, 328, 333, 337, 350, 356, 369, 376, 384, 388, 438, 445, 470, 471, 494, 496, 533, 545, 556, 573, 588, 595, 611, 618, 1108, 1118, 1138, 1139, 1151, 1176, 1177, 1183, 2742, 2744, 2757, 2769], "ζ = 1/2": [96, 96, 120, 120, 155, 155, 176, 176, 225, 225, 273, 273, 313, 313, 330, 330, 353, 353, 367, 367, 385, 385, 446, 446, 465, 465, 498, 498, 540, 540, 560, 560, 595, 595, 616, 616, 1113, 1113, 1139, 1139, 1166, 1166, 1178, 1178, 2743, 2743, 2761, 2761]}, "(0, 0, ζ)": {"ζ = 0": [0, 0, 0, 134, 151, 153, 164, 188, 218, 218, 272, 282, 282, 301, 337, 338, 343, 351, 357, 376, 384, 384, 439, 443, 474, 491, 492, 527, 535, 550, 558, 581, 583, 597, 607, 660, 1107, 1122, 1137, 1139, 1148, 1170, 1175, 1180, 2740, 2745, 2753, 2827], "ζ = 1/4*": [63, 76, 136, 147, 156, 170, 181, 184, 198, 214, 267, 277, 281, 291, 319, 320, 345, 350, 358, 370, 398, 400, 450, 457, 483, 489, 491, 516, 532, 538, 564, 568, 579, 607, 623, 657, 1116, 1127, 1138, 1144, 1149, 1163, 1168, 1173, 2747, 2753, 2761, 2809], "ζ = 1/2": [115, 115, 142, 143, 166, 168, 193, 193, 235, 237, 268, 273, 278, 280, 283, 288, 343, 346, 361, 363, 414, 415, 456, 457, 497, 499, 508, 509, 524, 525, 552, 552, 594, 596, 646, 652, 1133, 1135, 1141, 1142, 1151, 1151, 1161, 1164, 2757, 2767, 2771, 2782]}}, "density_of_states": {"bin_width_cm-1": 200, "percent_of_modes": [17, 28, 25, 6, 0, 17, 0, 0, 0, 0, 0, 0, 0, 6, 2]}, "mean_frequency_cm-1": 697, "mean_frequency_by_element_cm-1": {"Mn": 271, "O": 451, "H": 1614}, "debye_temperature_of_the_mean_frequency_K": 1336, "widest_gap_cm-1": 1550, "branch_groups": [{"branches": 22, "range_cm-1": [0, 419], "kinetic_energy_percent": {"O": 55, "Mn": 44}}, {"branches": 14, "range_cm-1": [427, 666], "kinetic_energy_percent": {"O": 81, "Mn": 17}}, {"branches": 8, "range_cm-1": [1107, 1189], "kinetic_energy_percent": {"H": 96}}, {"branches": 4, "range_cm-1": [2739, 3017], "kinetic_energy_percent": {"H": 93}}], "zero_point_energy_meV_per_atom": 129.6, "vibrational_free_energy_meV_per_atom": {"50 K": 129, "100 K": 129, "200 K": 124, "298 K": 113, "600 K": 52, "1000 K": -76}, "vibrational_entropy_J_per_K_mol_atoms": {"50 K": 0.4, "100 K": 2.4, "200 K": 7.8, "298 K": 12.9, "600 K": 25.1, "1000 K": 35.9}, "isochoric_heat_capacity_J_per_K_mol_atoms": {"50 K": 1.3, "100 K": 4.8, "200 K": 11.1, "298 K": 14.8, "600 K": 19.8, "1000 K": 22.2}, "isochoric_specific_heat_at_298_K_J_per_g_K": 0.671, "mean_on_site_force_constant_N_per_m": {"Mn": 324, "O": 275, "H": 192}, "rms_displacement_along_one_axis_at_298_K_Å": {"Mn": 0.067, "O": 0.076, "H": 0.128}, "rms_displacement_along_one_axis_at_0_K_Å": {"Mn": 0.039, "O": 0.055, "H": 0.117}, "rms_displacement_by_axis_at_298_K_Å": {"Mn": {"a": 0.065, "b": 0.075, "c": 0.064}, "O": {"a": 0.073, "b": 0.082, "c": 0.073}, "H": {"a": 0.123, "b": 0.132, "c": 0.12}}}, "measured": ["Measured: heat capacity 64.8 J/(mol K), or 16.2 J/(K·mol of atoms) (manganite, 293 to 325 K).", "Measured: heat capacity 64.8 J/(mol K) (manganite, 293 to 325 K).", "Measured: highest zone-centre phonon 2650 cm⁻¹ (gamma-MnOOH, powder, FTIR)."], "structure": {"cell": {"a": 5.308, "b": 5.3, "c": 5.315, "beta": 114.16}, "sites": [["Mn", "4e", 0.2362, 0.012, 0.2463], ["O", "4e", 0.1252, 0.1253, 0.8798], ["O", "4e", 0.3746, 0.6228, 0.1285], ["H", "4e", 0.2816, 0.5253, 0.2307]], "relaxed_in": "r²SCAN+U (U = 1.7 eV on Mn)", "starting_structure": "a measured one from the Crystallography Open Database"}, "ground_state": {"method": "r²SCAN+U", "program": "dft", "energy_above_hull_meV_per_atom": 0, "magnetic_order": "antiferromagnetic"}, "notes_on_the_results": {"notes": ["For the interpolation, each force constant, apart from the dipoles' part, which is summed by Ewald's method, is shared among its pair's periodic images, with weights that fall as the seventh power of their distance, and the shares are then adjusted to meet Born and Huang's conditions of rotational invariance and zero stress. That leaves the modes at the superlattice's own wavevectors as they were calculated.", "The zone's boundary is listed only where a wave doubles the cell. The softest mode there has 66% of its kinetic energy on Mn and 33% on O.", "The forces are those of its calculated antiferromagnetic order at 0 K.", "The dispersion's lines are in the reciprocal axes of the conventional cell, and run from Γ up to the wave that doubles the primitive cell. A point with * is interpolated, which is least sure for the lowest branches, and can make a real mode imaginary, or an imaginary one real. At ζ = 0 the longitudinal modes have their shift for that direction.", "The remaining notes are on the crystal's structure and ground state.", "In its magnetic order, a distortion shifts atoms by up to 0.02 Å, which is averaged out in the structure that is given."]}, "run_times": {"this_property": ["r²SCAN+U single point, 217 runs (spin-polarised): from 15 s (32 atoms, 96 k-points) to 68 s (64 atoms, 48 k-points) on 16 vCPUs (AMD EPYC), summing to 2.5 h.", "PBEsol+U single point, 2 runs (32 atoms, 36 k-points, spin-polarised): 22 to 26 s each on 4 vCPUs (AMD EPYC).", "PBEsol+U single point (32 atoms, 150 k-points, spin-polarised): 22 s on 16 vCPUs (AMD EPYC).", "PBEsol+U search for the lowest filling of the orbitals (32 atoms, 12 k-points, spin-polarised, light settings): 21 s on 4 vCPUs (AMD EPYC).", "PBEsol+U relaxation (32 atoms, 36 k-points, spin-polarised, 8 steps): 24 s on 16 vCPUs (AMD EPYC).", "PBEsol+U single point with band energies, 2 runs (32 atoms, 150 k-points, spin-polarised): 25 s (bands at 24 k-points) and 49 s (bands at 91 k-points) on 16 vCPUs (AMD EPYC).", "PBEsol+U DFPT permittivity and Born charges with their ground state (32 atoms, 60 k-points, further k-points of its own for the field's response, spin-polarised): 51 s on 16 vCPUs (AMD EPYC).", "phonopy, phonon spectrum and thermal properties from given force constants (16 atoms): 15 s on 4 vCPUs (Intel Xeon).", "phonopy, phonon spectrum and thermal properties from given force constants (16 atoms): 58 s on 1 vCPU (Intel Xeon).", "phonopy, phonon density of states from given force constants (16 atoms): 22 s on 1 vCPU (Intel Xeon).", "phonopy, phonon dispersion from given force constants (16 atoms): 1 s on 1 vCPU (Intel Xeon).", "Together these used 40 vCPU-hours."]}}